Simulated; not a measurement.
{"reaction": "SiH3(NsBu2) → SiH3 + NsBu2", "what": "Loss of NsBu2 from (di-sec-butylamino)silane (DSBAS) as a radical, in the gas", "ligands": {"NsBu2": "di-sec-butylamido"}, "about": "Each species is calculated as one uncharged molecule in vacuum, in its lowest form found, whatever its form in a real solid, liquid or vapour. Molecules are chosen to fill series, and some have never been made.", "series": ["Loss of X from SiH3X as a radical, in the gas"], "method": {"program": "The DFT code, in Gaussian basis sets, with all electrons and scalar relativity (X2C).", "structures": "Shapes, conformers and spins were searched with the learned potential OrbMol-v2. The lowest few of each spin were then relaxed in PBE0-D3(BJ), which also gave the harmonic vibrations. That used x2c-TZVPPall on C and H, and the energies' basis on other atoms.", "energies": "Single points on those structures, each with a search for lower electronic states, in x2c-TZVPPall (quadruple zeta from K on) with added diffuse functions, and with no counterpoise correction. Open shells are unrestricted, and so is a singlet where that lowers it. Each species has the spin that is lowest in ωB97M-V, which is the main method. ωB97M(2) is a double hybrid.", "CCSD(T)": "On restricted Hartree–Fock orbitals, in x2c-TZVPPall, plus MP2's change on going to x2c-QZVPPall with added diffuse functions. Hf to Hg instead have cc-pwCVTZ-PP and cc-pwCVQZ-PP, with core potentials. The valence is correlated, with any shells just under it, and the rest is frozen. It isn't extrapolated to a complete basis.", "thermal_terms": "An ideal gas at 1 bar, of rigid rotors with PBE0-D3(BJ)'s unscaled harmonic vibrations. The entropy of modes under about 100 cm⁻¹ is damped by Grimme's formula. Only one conformer counts, so entropies and free energies of floppy molecules are rough. All the methods share these terms, and the spin–orbit shift.", "charges_and_bond_orders": "Intrinsic charges and spin populations come from the DFT code's own form of intrinsic atomic orbitals, and bond orders are Wiberg–Mayer indices in similar orbitals.", "spin_orbit_coupling": "Only degenerate radicals' first-order lowering is counted, from their PBE0 orbitals, or for a free atom from the DFT code's built-in PBE atom."}, "check_against_measurements": "This reaction counts as unchecked, as the check had too few cases like it. On 36 measured main-group bond enthalpies (nearly all to H, halogens or alkyls, and none of them to Ga or In), ωB97M-V is off by a mean of 10 kJ/mol (3.1%), and passes the marks that were set beforehand.", "check_of_the_search": "Of 139 random reactions that were searched again, with 2.5 times the effort and other random starts, 0 of 263 species and 2 of 32 saddles came out over 4 kJ/mol lower. The largest fall in a barrier was 41 kJ/mol (13%). The reaction enthalpies moved by a mean of 0.1 kJ/mol (0.04%). That leaves out 1 whose repeat hadn't ended.", "products_less_reactants": {"enthalpy_at_298_K_kJ_per_mol": {"ωB97M-V": 366.9, "PBE0-D3(BJ)": 343.2, "r²SCAN-D4": 324.6, "ωB97M(2)": 367.1, "CCSD(T)": 361.4}, "agreement": "The 5 values agree on its sign. They span 43 kJ/mol, or 12% of ωB97M-V's.", "its_parts_kJ_per_mol": {"ωB97M-V electronic energy": 382.7, "spin–orbit shift": 0.0, "PBE0-D3(BJ) zero-point energy": -19.9, "heating to 298 K": 4.1}, "PBE0-D3(BJ)_entropy_at_298_K_J_per_mol_K": 171, "ωB97M-V_Gibbs_energy_at_1_bar_kJ_per_mol": {"298 K": 316, "500 K": 280, "700 K": 245}, "D3(BJ)_dispersion's_part_of_PBE0's_value_kJ_per_mol": 18.3}, "the_broken_bond_in_PBE0-D3(BJ)": {"ligand": "NsBu2", "distances_Å": {"Si–N": 1.716}, "bond_order": 0.9, "relaxed_force_constant_N_per_m": 427, "ligand's_intrinsic_charge_e": -0.32, "ligand's_Bader_charge_e": -0.77, "electronic_energy_to_part_the_unrelaxed_fragments_kJ_per_mol": 386, "their_relaxation_afterwards_kJ_per_mol": {"the rest": -2, "the ligand": -26}}, "ceilings_on_the_rate": {"method": "A rough ceiling, as no path was searched: the equilibrium constant, times the rate at which the two products would rejoin if every collision of hard spheres 5 Å across did so, and at most kT/h. A barrier to rejoining, a change of spin or the need to line up makes the real rate lower, perhaps by powers of ten. It's the forward rate alone, in the high-pressure limit, so a small molecule at a reactor's pressure can be far slower, and a surface far faster. The rates aren't checked against measurements, and an error of 10 kJ/mol changes one 8-fold at 300 °C. The methods share their entropies, whose error can be tenfold too, and isn't in the spread.", "200 °C": {"log10_of_the_rate_per_s": {"ωB97M-V": -21.6, "PBE0-D3(BJ)": -19.0, "r²SCAN-D4": -16.9, "ωB97M(2)": -21.6, "CCSD(T)": -21.0}, "spread_across_methods_in_powers_of_ten": 4.7, "in_ωB97M-V": {"set_by": "the products' parting", "ΔH_kJ_per_mol": 367, "log10_of_the_prefactor_of_exp(−ΔH/RT)_per_s": 18.9}}, "300 °C": {"log10_of_the_rate_per_s": {"ωB97M-V": -14.5, "PBE0-D3(BJ)": -12.3, "r²SCAN-D4": -10.6, "ωB97M(2)": -14.5, "CCSD(T)": -14.0}, "spread_across_methods_in_powers_of_ten": 3.9, "in_ωB97M-V": {"set_by": "the products' parting", "ΔH_kJ_per_mol": 366, "log10_of_the_prefactor_of_exp(−ΔH/RT)_per_s": 18.9}}, "400 °C": {"log10_of_the_rate_per_s": {"ωB97M-V": -9.5, "PBE0-D3(BJ)": -7.7, "r²SCAN-D4": -6.3, "ωB97M(2)": -9.6, "CCSD(T)": -9.1}, "spread_across_methods_in_powers_of_ten": 3.3, "in_ωB97M-V": {"set_by": "the products' parting", "ΔH_kJ_per_mol": 365, "log10_of_the_prefactor_of_exp(−ΔH/RT)_per_s": 18.8}}}, "species": [{"species": "SiH3(NsBu2)", "name": "(di-sec-butylamino)silane (DSBAS)", "formula": "C8H21NSi", "spin": "singlet", "starts_relaxed": {"by the learned potential": 32, "by DFT, until clearly higher": 2}, "in_PBE0-D3(BJ)": {"bonds_to_the_centre": [{"ligand": "H", "count": 2, "distances_Å": {"Si–H": 1.486}, "bond_order": 0.94, "relaxed_force_constant_N_per_m": 278, "ligand's_intrinsic_charge_e": -0.13}, {"ligand": "H", "count": 1, "distances_Å": {"Si–H": 1.496}, "bond_order": 0.89, "relaxed_force_constant_N_per_m": 265, "ligand's_intrinsic_charge_e": -0.17}, {"ligand": "NsBu2", "count": 1, "distances_Å": {"Si–N": 1.716}, "bond_order": 0.9, "relaxed_force_constant_N_per_m": 427, "ligand's_intrinsic_charge_e": -0.32}], "angles_degrees": {"H–Si–H": [107, 110], "H–Si–N": [108, 110, 115]}, "centre's_charge_e": {"intrinsic": 0.76, "Bader": 2.83}, "dipole_moment_D": 1.3, "highest_filled_level_eV": -6.19, "orbital_gap_eV": 5.99, "zero_point_energy_kJ_per_mol": 728.0, "entropy_at_298_K_J_per_mol_K": 487, "strongest_harmonic_infrared_bands_[cm⁻¹,km/mol]": [[971, 213], [1218, 132], [2151, 168], [2213, 204], [3117, 130]], "atoms_Å": "Si 0.000 0.000 0.000; H -1.034 0.853 -0.642; H 0.290 0.497 1.370; H 1.255 0.167 -0.796; C -0.553 -3.335 3.502; C -0.824 -2.279 2.444; C -0.166 -2.561 1.093; C 1.353 -2.630 1.188; N -0.607 -1.604 0.080; C -1.311 -2.136 -1.085; C -0.472 -3.127 -1.884; C -2.675 -2.719 -0.719; C -3.645 -1.681 -0.187; H -0.826 -4.331 3.143; H -1.133 -3.140 4.405; H 0.499 -3.365 3.792; H -0.494 -1.298 2.801; H -1.900 -2.197 2.276; H -0.516 -3.548 0.773; H 1.764 -1.683 1.550; H 1.788 -2.835 0.209; H 1.678 -3.413 1.875; H -1.504 -1.276 -1.740; H 0.484 -2.684 -2.168; H -0.267 -4.035 -1.311; H -0.995 -3.427 -2.794; H -3.094 -3.197 -1.610; H -2.539 -3.521 0.014; H -3.864 -0.926 -0.946; H -3.228 -1.164 0.678; H -4.591 -2.135 0.113"}}, {"species": "SiH3", "name": "silyl radical", "formula": "H3Si", "spin": "doublet", "⟨S²⟩_in_ωB97M-V": 0.751, "starts_relaxed": {"by the learned potential": 16, "by DFT, until clearly higher": 3}, "in_PBE0-D3(BJ)": {"bonds_to_the_centre": [{"ligand": "H", "count": 3, "distances_Å": {"Si–H": 1.485}, "bond_order": 0.98, "relaxed_force_constant_N_per_m": 282, "ligand's_intrinsic_charge_e": -0.1}], "angles_degrees": {"H–Si–H": [111]}, "centre's_charge_e": {"intrinsic": 0.3, "Bader": 2.0}, "centre's_intrinsic_spin_population": 1.01, "dipole_moment_D": 0.01, "highest_filled_level_eV": -6.4, "orbital_gap_eV": 3.84, "zero_point_energy_kJ_per_mol": 55.4, "entropy_at_298_K_J_per_mol_K": 217, "strongest_harmonic_infrared_bands_[cm⁻¹,km/mol]": [[746, 54], [925, 114], [2195, 7], [2235, 209]], "atoms_Å": "Si 0.000 0.000 0.000; H 1.078 -0.775 -0.666; H 0.330 1.447 0.047; H -0.283 -0.531 1.358"}}, {"species": "NsBu2", "name": "di-sec-butylaminyl radical", "formula": "C8H18N", "smiles": "CC[C@H](C)[N][C@@H](C)CC", "spin": "doublet", "⟨S²⟩_in_ωB97M-V": 0.754}], "run_times": ["search over shapes, conformers and spins, with the learned potential OrbMol-v2, 3 runs (4 to 31 atoms): 11 to 157 s each on 4 vCPUs (AMD EPYC).", "PBE0-D3(BJ) relaxations and vibrations, in the DFT code (31 atoms): 123 s on 16 vCPUs (AMD EPYC).", "single points in four functionals, with PBE0's charges and bond orders, in the DFT code (31 atoms): 116 s on 16 vCPUs (AMD EPYC).", "PBE0-D3(BJ) relaxations and vibrations, in the DFT code (4 atoms): 10 s on 4 vCPUs (AMD EPYC).", "single points in four functionals, with PBE0's charges and bond orders, in the DFT code (4 atoms): 11 s on 4 vCPUs (AMD EPYC).", "PBE0-D3(BJ) relaxations and vibrations, in the DFT code (27 atoms): 254 s on 8 vCPUs (AMD EPYC).", "single points in four functionals, with PBE0's charges and bond orders, in the DFT code (27 atoms): 176 s on 8 vCPUs (AMD EPYC).", "CCSD(T) in a triple-zeta basis, and MP2 in a quadruple-zeta one, in the DFT code, 2 runs (27 to 31 atoms): 32 to 49 s each on one H200.", "CCSD(T) in a triple-zeta basis, and MP2 in a quadruple-zeta one, in the DFT code (4 atoms): 4 s on 4 vCPUs (AMD EPYC).", "PBE0-D3(BJ) single points of the two unrelaxed fragments, in the DFT code (27 atoms): 10 s on 8 vCPUs (AMD EPYC)."]}